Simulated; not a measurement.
{"formula": "YCoB5O10", "space_group": "P2_1/c", "property": "magnetic ordering temperature, exchange couplings and magnons", "method": {"name": "r²SCAN+U (U = 2.3 eV on Co) fit to collinear orders' energies, with a classical Monte Carlo", "program": "The DFT code and UppASD 6.0.2", "known_error": "On oxides and fluorides with a U it was mostly too low, and came within a quarter of the measured ordering temperature for 7 of 9 in our first test but only 1 of 11 in a second, where it gave 0.1 to 2 times the measured one, and it was far too high for a ferromagnetic iodide."}, "notes": ["These values belong to the calculated collinear order, which may well not be the real one, and another order would have others.", "The couplings are from the energies of collinear orders, with the relaxed crystal held. 12 runs were made, in cells of up to 136 atoms. The k-meshes have 8 to 27 points.", "The model leaves out anisotropy, which can hold a collinear order against a small gain.", "The Curie–Weiss temperature is much rougher than an ordering temperature, and can have the wrong sign where couplings compete.", "A coupling's neighbours are the number of such pairs that an atom of its first site has, on average.", "With the same couplings, quantum spins S would have mean-field and Curie–Weiss temperatures (S + 1)/S times as large as these classical ones.", "With a U the couplings and magnons may still be too strong. Classical spins order too low, which can hide that in the temperature.", "The remaining notes are on the crystal's structure and ground state.", "In our tests on oxides, the gap in r²SCAN with a U missed measured ones by 0.5 eV on average, and was about as often too wide as too narrow.", "r²SCAN+U can choose the wrong magnetic order, or give one to a crystal that really has none."], "caution": "Some of these results are doubtful; see the notes after them.", "structure": {"cell": {"a": 8.539, "b": 7.595, "c": 12.262, "beta": 130.3}, "sites": [["Y", "4e", 0.0564, 0.1846, 0.2405], ["Co", "4e", 0.4697, 0.5958, 0.8701], ["B", "4e", 0.085, 0.6745, 0.6035], ["B", "4e", 0.1511, 0.6006, 0.9919], ["B", "4e", 0.278, 0.0322, 0.0558], ["B", "4e", 0.3392, 0.5742, 0.2547], ["B", "4e", 0.4769, 0.1878, 0.9107], ["O", "4e", 0.0247, 0.7301, 0.9784], ["O", "4e", 0.0964, 0.1098, 0.9195], ["O", "4e", 0.1135, 0.5531, 0.8715], ["O", "4e", 0.1929, 0.7069, 0.2287], ["O", "4e", 0.2302, 0.5277, 0.6474], ["O", "4e", 0.3126, 0.0911, 0.8013], ["O", "4e", 0.3076, 0.5328, 0.1231], ["O", "4e", 0.3281, 0.6255, 0.5097], ["O", "4e", 0.4216, 0.1519, 0.4279], ["O", "4e", 0.4554, 0.1483, 0.1387]], "relaxed_in": "r²SCAN+U (U = 2.3 eV on Co)", "starting_structure": "a measured one from the Crystallography Open Database"}, "values": {"curie_temperature_K": null, "mean_field_temperature_K": null, "curie_weiss_temperature_K": 5.1, "model_keeps_the_order": false, "magnon_bandwidth_meV": null, "mean_spins_with_what_they_induce_μB": {"Co": 3.0}, "chief_couplings": [{"pair": "Co–Co", "distance_Å": 3.22, "neighbours": 1, "J_meV": 1.33}, {"pair": "Co–Co", "distance_Å": 5.03, "neighbours": 2, "J_meV": -0.01}, {"pair": "Co–Co", "distance_Å": 6.56, "neighbours": 2, "J_meV": 0.0}, {"pair": "Co–Co", "distance_Å": 6.78, "neighbours": 1, "J_meV": 0.02}]}, "ground_state": {"method": "r²SCAN+U", "program": "dft", "energy_above_hull_meV_per_atom": 0, "magnetic_order": "ferromagnetic", "kind_of_order_is_decided_in_this_method": false}, "notes_on_the_results": {"notes": ["They are fitted to E = −Σ J e·e over pairs of unit vectors, so a positive J favours parallel spins. There are 6 couplings, out to 7.4 Å, which take in those of longer bonds. Of the couplings, 2 are too small to tell from none, and taken as none. The fit misses the energies by 0.00 meV per spin, where those energies span 1.4 meV per spin.", "All of one atom's couplings add up to: Co +1.33 meV.", "Cooled in UppASD, the model ends in a spiral or canted state, 0.02 meV per spin below this order. That gain is 2.3% of the cooled state's energy. In that state the Co–Co pairs at 5.03 Å that are parallel in this order have a mean cosine of −1.00, and the Co–Co pairs at 6.56 Å that are parallel in this order have a mean cosine of −1.00.", "In a classical Monte Carlo (UppASD) it is disordered even at a twenty-fifth of the 5.3 K of mean field, so no ordering temperature or magnons are given. Its couplings of over a twentieth of the strongest join the spins only into small groups.", "The remaining notes are on the crystal's structure and ground state.", "The magnetic order is undecided, since the lowest states are too close to rank with confidence."]}, "run_times": {"this_property": ["r²SCAN+U single point, 12 runs (spin-polarised): from 26 s (68 atoms, 3×3×3 k-mesh) to 90 s (136 atoms, 8 k-points) on 16 vCPUs (AMD EPYC), summing to 12 min.", "UppASD, classical Heisenberg Monte Carlo temperature scan with the model's ground state (4 spins and 12 couplings per cell, supercells of some thousands of spins): 63 s on 16 vCPUs (AMD EPYC).", "Together these used 3.4 vCPU-hours."]}}